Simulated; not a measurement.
{"formula": "TlAg2MnCl6", "space_group": "P1", "property": "magnetic ground state among collinear orders", "method": {"name": "r²SCAN+U+rVV10 (U = 1.7 eV on Mn)", "program": "dft", "known_error": "On oxides and halides with a U in our tests, it told rightly whether a magnet has a net moment or is an antiferromagnet in 158 of 184, missed measured ordered moments by 0.3 μB on average, and gave an order to 10 of 11 that really have none. Its competing phases and elements may have used any of our builds. Put on one zero, their energies agreed within 0.13 meV per atom in nine of ten, but about one magnetic run in fifty ended in another state."}, "notes": ["The moments are spins alone, and a site's is that within a sphere whose radius is about 0.4 of its atom's shortest bond.", "A label such as Ag1 counts that element's sites, in the structure's order.", "The values with spin–orbit coupling rest on a further run, with no atom moved and the spins started along c. All the others leave it out.", "The polarisation is averaged over about 0.1 eV.", "Moments that are too large can reverse the polarisation's sign, as they do in iron."], "caution": "Some of these results are doubtful; see the notes after them.", "values": {"magnetic_order": "ferromagnetic", "kind_of_order_is_decided_in_this_method": true, "net_moment_μB_per_formula_unit": 4.0, "magnetisation_T": 0.19, "site_moments_μB": {"Ag1": -0.24, "Ag2": -0.18, "Mn": 4.46, "Cl1": -0.11, "Cl2": -0.05, "Cl3": -0.07, "Cl4": -0.05, "Cl5": -0.05, "Cl6": -0.03}, "spin_polarisation_at_fermi_level_percent": 57, "with_spin_orbit": {"sizes_of_spin_moments_μB": {"Ag": 0.21, "Mn": 4.46}, "net_spin_moment_μB_per_formula_unit": 4.01}, "without_it_on_the_same_k_points": {"sizes_of_spin_moments_μB": {"Ag": 0.21, "Mn": 4.46}, "net_spin_moment_μB_per_formula_unit": 4.0}, "list_of_orders": [{"order": "parallel spins", "energy_meV_per_magnetic_atom": 0}, {"order": "spins opposed in none of the Mn–Mn pairs at 6.69 Å, none at 6.74 Å and all at 7.32 Å", "energy_meV_per_magnetic_atom": 7.5}, {"order": "spins opposed in none of the Mn–Mn pairs at 6.69 Å, all at 6.74 Å and all at 7.32 Å", "energy_meV_per_magnetic_atom": 13.3}, {"order": "spins opposed in all of the Mn–Mn pairs at 6.69 Å, all at 6.74 Å and none at 7.32 Å", "energy_meV_per_magnetic_atom": 17.2}]}, "structure": {"cell": {"a": 6.741, "b": 7.316, "c": 6.686, "alpha": 90.76, "beta": 118.62, "gamma": 117.26}, "sites": [["Tl", "1a", 0, 0, 0], ["Ag", "1a", 0.4046, 0.6031, 0.2017], ["Ag", "1a", 0.4422, 0.1606, 0.7101], ["Mn", "1a", 0.0531, 0.59, 0.5241], ["Cl", "1a", 0.3403, 0.8623, 0.3844], ["Cl", "1a", 0.2439, 0.3886, 0.4491], ["Cl", "1a", 0.4644, 0.8401, 0.9353], ["Cl", "1a", 0.6002, 0.3896, 0.1288], ["Cl", "1a", 0.9423, 0.8777, 0.5314], ["Cl", "1a", 0.9001, 0.3823, 0.7696]], "relaxed_in": "r²SCAN+U+rVV10 (U = 1.7 eV on Mn)", "starting_structure": "a calculated one from the Alexandria database"}, "ground_state": {"method": "r²SCAN+U+rVV10", "program": "dft", "energy_above_hull_meV_per_atom": 57}, "notes_on_the_results": {"notes": ["By their coarse meshes of k-points, the list's energies can be several meV off.", "The crystal's relaxation moved far from the starting structure.", "The pairs that Cl bridges at over 140° are Ag–Cl–Ag at 5.11 Å (159°) and 5.27 Å (157 to 160°), all parallel.", "This is the lowest state found from 36 collinear starts. The list's distances and energies, per Mn, are from rougher runs with fewer k-points, on the structure relaxed from parallel spins. With the two compared states relaxed and with the full k-points, the best other state lies 6.1 meV per Mn higher. The list leaves out further states, from +17.5 up.", "The electrons with a U may settle in several states, and this is the lowest that a search found in this cell.", "The minority spin has a gap of 3.50 eV, with the Fermi level within 0.05 eV of its lower edge.", "The crystal comes out as a metal with its U, which suits insulators: a U favours moments, and an order of charges or orbitals that would open a gap can be missed."]}}